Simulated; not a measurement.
{"property": "adsorption energy", "adsorbate": "H2O", "adsorbate_name": "water", "adsorbate_formula": "H2O", "surface": "bare cubic TaN(100), distorted", "series": ["Adsorption of the hydrides of C, N, O and F on bare cubic TaN(100), distorted, changing the element", "Adsorption of the hydrides of group 16 on bare cubic TaN(100), distorted, changing the element", "Adsorption of water and the alcohols, ROH, on bare cubic TaN(100), distorted, changing the group R", "Adsorption of OHx on bare cubic TaN(100), distorted, changing the number of H", "Adsorption of oxidants on bare cubic TaN(100), distorted, changing the oxidant", "Adsorption of H2O on the bare (100) faces of cubic nitrides and carbides, changing the compound"], "definition": "The energy of the slab with one adsorbate, less those of the relaxed clean slab and the free adsorbate, so that a negative one means binding. It has no zero-point, thermal or spin–orbit term.", "method": "Plane-wave PAW DFT, with a dipole correction and Gaussian smearing of 0.2 eV, extrapolated to none. r²SCAN+rVV10 relaxed the slabs at a cutoff of 570 eV with a Γ-centred 3×3 mesh. rev-vdW-DF2, vdW-DF2 and RPBE each relaxed the lowest structure and its references again, with no search of its own (so a looser form may be lower in it) and with the slab scaled to its own lattice, at 510 eV (570 for vdW-DF2). The free adsorbate is in a box, at Γ with 0.01 eV of smearing. The DFT code's cutoffs are the middle of a smooth edge, and its single points have its search for lower electronic states. The slab's runs have no spin.", "slab": "The slab was cut from the bulk crystal, with 3 atomic layers. The lowest is held at the bulk's places. The best arrangements from annealing with the learned potential PET-MAD-S were at most 0.01 eV lower in DFT. Its cell has 48 Ta and 48 N, and one adsorbate on one side, which is 0.65 per nm².", "search": "The learned potential PET-MAD with D3 and another learned potential proposed poses from 208 starts and 44 further moves. DFT took a few steps in 13 trials, and went on to relax 5. The search was for the whole molecule, and didn't look for its reactions, whose products may lie much lower. Starts were put in contact, so a barrier may lie between the gas and a structure here.", "known_errors": "Against 5 measured energies of small molecules on RuO₂, IrO₂ and TiN, r²SCAN+rVV10 failed our check. It missed them by 0.47 eV on average (41% of their mean), mostly binding too strongly. The other methods' errors in the energies were 31% in rev-vdW-DF2, 17% in vdW-DF2 and 36% in RPBE. Against the RPA on its own structures, on Cu, Ru, Mo and TiN, r²SCAN+rVV10 bound molecules more strongly by 0.42 eV on average (44%, in 38 cases), and atoms and radicals by 0.45 eV (12%, in 17). rev-vdW-DF2 did so by 21% and 13%. In 70 random cases, two searches that were at least as thorough as this one differed by over 0.05 eV in five (by up to 1.2 eV, or about 50%), and in a sixth only one of them found a minimum with the molecule whole. So a lower structure is missed in a few per cent or more. In 25 cases, 1.3 to 2 times the area moved the energy by 0.02 eV on average (1%), and 0.19 at most. On ten metallic faces two more held layers moved CO's and O's energies by 0.06 eV on average (2%), and by 0.13 at most. ", "notes": ["Real cubic TaN has vacancies. This perfect, thin slab distorts, which lifts one top N in four and lowers the energy by about 0.17 eV for each top Ta. That pattern is this cell's, not a measured one, and an adsorbate can change it.", "The energies here count from a higher, metastable form."], "adsorption_energy_eV": {"r²SCAN+rVV10": -1.07, "rev-vdW-DF2": -0.91, "vdW-DF2": -0.83, "RPBE": -0.47}, "agreement": "The 4 functionals agree on the sign. They span 0.60 eV, or 56% of r²SCAN+rVV10's value.", "lower_product_from_another_start": {"about": "So in r²SCAN+rVV10 the whole adsorbate is at best metastable. The barrier to this wasn't calculated and may be high, and other products may lie lower.", "binding": "It is split into OH (bonded to the surface's Ta) and H (bonded to the surface's N). Within the adsorbate 1 O–H bond opened. Within the slab 9 Ta–N bonds opened and 3 Ta–N bonds formed.", "energy_from_the_same_zero_eV": {"r²SCAN+rVV10": -3.28, "rev-vdW-DF2": null, "vdW-DF2": null, "RPBE": null}, "why_null": {"rev-vdW-DF2": "Its slab has another form than the clean one, and like forms are much higher or lower in that functional, so its energy there probably isn't that of the reaction alone.", "vdW-DF2": "Its slab has another form than the clean one, and like forms are much higher or lower in that functional, so its energy there probably isn't that of the reaction alone.", "RPBE": "Its slab has another form than the clean one, and like forms are much higher or lower in that functional, so its energy there probably isn't that of the reaction alone."}}, "log10_of_the_desorption_rate_per_s": {"about": "Only an estimate, which takes the binding energy for the barrier. Its prefactor of 1e15 per second is assumed, and could be off by two or three powers of ten. Each 0.1 eV of error in the energy is about another, and r²SCAN+rVV10 mostly binds too strongly, so the true rate is probably higher, and may lie outside the range. A reaction may come first.", "150 °C": {"r²SCAN+rVV10": 2, "range_over_the_functionals": [2, 9]}, "300 °C": {"r²SCAN+rVV10": 6, "range_over_the_functionals": [6, 11]}}, "in_r²SCAN+rVV10": {"geometry": {"about": "A bond here is a distance within 0.4 Å of the sum of two covalent radii, or 0.3 Å with H.", "binding": "Its O is bonded to 1 Ta of the surface.", "bonds_to_the_surface": {"adsorbate O (which had bonds to 2 H) to surface Ta (which had 5 N among its neighbours)": {"ang": [2.26], "bond_index_ICOBI": [0.33]}}, "height_of_its_lowest_O_over_the_outermost_N_ang": 1.58, "its_most_changed_bonds_free_and_adsorbed_ang": {"O–H": [[0.96, 0.979], [0.96, 0.968]]}, "angles_free_and_adsorbed_deg": {"at its bonded O": [[104.4], [106.6]]}, "largest_move_in_the_slab_but_for_H_ang": {"N": 0.09}, "shortest_distance_to_its_periodic_images_ang": 10.92}, "parts_of_the_energy_eV": {"straining_the_slab": 0.07, "straining_the_adsorbate": 0.02, "joining_the_two_in_those_shapes": -1.16}, "rVV10's_term_within_the_whole_eV": -0.15, "bader_charges_e": {"net_on_the_adsorbate's_atoms": 0.0, "at_its_closest_bonds_before_and_after": {"adsorbate O (which had bonds to 2 H)": [-1.14, -1.2], "surface Ta (which had 5 N among its neighbours)": [1.81, 1.88]}}, "dipole_of_the_free_adsorbate_debye": 1.84, "work_function_clean_and_covered_eV": [3.35, 3.1], "d_band_centre_of_the_clean_site_from_the_fermi_level_eV": {"Ta": 0.54}, "vibrations": {"about": "Harmonic and unscaled. The slab is fixed. Modes against the surface are rough, and those under 100 cm⁻¹ aren't listed.", "free_per_cm": [3914, 3808, 1639], "adsorbed_per_cm": [3724, 3486, 1584, 675, 585, 317, 269, 148, 126], "change_of_zero_point_energy_on_adsorption_eV": 0.1}, "structure": {"about": "In Å, from the slab's nearest atom, with z along the outward normal.", "cell_ang": [[12.409, 0.0, 0.0], [0.0, 12.409, 0.0], [0.0, 0.0, 22.0]], "adsorbate": ["O -1.58 -1.59 1.53", "H -1.27 -2.45 1.85", "H -0.85 -0.95 1.71"], "nearest_atoms_of_the_slab": ["N 0.00 0.00 0.00", "Ta -1.48 -1.51 -0.72", "N 0.03 -3.14 -0.44", "N -3.10 -3.14 -0.63", "N -3.16 -0.01 -0.63", "Ta 1.40 -1.45 -0.73", "Ta -1.43 1.43 -0.76", "Ta -1.44 -4.78 -0.76", "Ta -4.80 -1.65 -0.77", "Ta 1.41 1.41 -0.75"]}}, "as_the_other_functionals_relaxed_it": {"rev-vdW-DF2": {"lattice_longer_by_percent": 0.4, "bond_from_its_O_to_Ta_ang": 2.27}, "vdW-DF2": {"lattice_longer_by_percent": 2.9, "bond_from_its_O_to_Ta_ang": 2.32, "note": "Relaxed again without the adsorbate, its slab ended 0.05 eV below its first form in this functional, and its energies count from that lower one."}, "RPBE": {"lattice_longer_by_percent": 1.2, "bond_from_its_O_to_Ta_ang": 2.35}}, "orbital_levels_from_the_vacuum_eV": {"about": "An empty level within 1.2 eV of the vacuum is left out.", "r²SCAN+rVV10": {"free_adsorbate": {"highest_filled": -7.59}}}, "runs_below": "They are those on the slab with its adsorbate, and any that ran out of memory. The references' had like inputs, and are left out with their warnings. The first steps were stopped after six on purpose, which the DFT code can call a failure.", "run_times": ["run in the DFT code that needed more memory, 19 runs: 123 to 418 s each on 8 vCPUs (AMD EPYC).", "relaxations with a learned potential, and not DFT, 2 runs (99 atoms): 1 to 10 s each on one shared H100.", "anneals by molecular dynamics, and relaxations with a learned potential, and not DFT (99 atoms): 17 s on one shared H100.", "search for poses with the learned potential PET-MAD-S 1.6.0 and D3 (99 atoms): 744 s on 16 vCPUs (AMD EPYC).", "r²SCAN+rVV10 first steps from several poses in the DFT code, 4 runs (99 atoms): 583 to 1,212 s each on 16 vCPUs (AMD EPYC).", "r²SCAN+rVV10 relaxation, 5 runs (99 atoms): 422 to 647 s each on 16 vCPUs (AMD EPYC).", "r²SCAN+rVV10 forces at displaced structures, for vibrations, in the DFT code (99 atoms): 1,834 s on 16 vCPUs (AMD EPYC).", "r²SCAN+rVV10 single point, 2 runs (99 atoms): 477 to 554 s each on 16 vCPUs (AMD EPYC).", "rev-vdW-DF2 relaxation, 2 runs (99 atoms): 292 to 323 s each on 16 vCPUs (AMD EPYC).", "rev-vdW-DF2 single point, 2 runs (99 atoms): 82 to 95 s each on 16 vCPUs (AMD EPYC).", "vdW-DF2 relaxation, 2 runs (99 atoms): 423 to 554 s each on 16 vCPUs (AMD EPYC).", "vdW-DF2 single point, 2 runs (99 atoms): 102 to 106 s each on 16 vCPUs (AMD EPYC).", "RPBE relaxation, 2 runs (99 atoms): 668 to 762 s each on 8 vCPUs (AMD EPYC).", "RPBE single point, 2 runs (99 atoms): 80 to 111 s each on 16 vCPUs (AMD EPYC)."]}